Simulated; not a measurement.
{"formula": "Ga7AlP8", "space_group": "F-43m", "property": "point defect", "of": {"defect": "interstitial P"}, "method": {"name": "r²SCAN supercell at one k-point, searched from several starting structures in PBEsol, corrected for its size, and set against HSE06's band edges", "program": "VASP 6.6.1, with our DFT code for the band edges and the permittivity, and pydefect 0.10.1 for the correction", "known_error": "This sort of defect wasn't checked systematically, but donors' levels deeper than 0.1 eV were 0.4 eV from measured ones on average, and anion vacancies' 0.6 eV; formation energies were 0.5 eV off for Schottky and Frenkel pairs, nearly all in halides, and a like calculation of neutral oxygen vacancies was 0.8 eV off."}, "notes": ["Each charge's spin was chosen in PBEsol, at a k-point that splits degenerate levels, so a higher one may be the true one. Only its likeliest places were calculated, so a lower one may have been missed. Only the nearest neighbours are listed, so longer bonds may be left out.", "The remaining notes are on the crystal's structure and ground state.", "The gap in r²SCAN is typically 20 to 30% too narrow, by our tests."], "caution": "Some of these results are doubtful; see the notes after them.", "structure": {"cell": {"a": 10.912}, "sites": [["Ga", "4a", 0, 0, 0], ["Ga", "24g", 0.0001, 0.25, 0.25], ["Al", "4b", 0.5, 0.5, 0.5], ["P", "16e", 0.375, 0.375, 0.375], ["P", "16e", 0.875, 0.875, 0.875]], "relaxed_in": "r²SCAN", "starting_structure": "an ordered model of a disordered alloy, made by putting other elements into a structure from the Materials Project or the Crystallography Open Database and relaxing it with the learned potential PET-OMat"}, "values": {"host_band_gap_eV": 2.27, "stable_charges": [1, 0, -1], "transition_levels": [{"charges": "+1/0", "above_valence_band_eV": 0.95, "below_conduction_band_eV": 1.32}, {"charges": "0/-1", "above_valence_band_eV": 1.29, "below_conduction_band_eV": 0.98}], "formation_energy_with_fermi_level_at_valence_band_top_eV": {"+1": 2.61, "0": 3.56, "-1": 4.85}, "formation_energy_with_fermi_level_in_mid_gap_eV": 3.56, "growth_for_these_energies": {"favours_the_defect": "most", "chemical_potentials_from_elements_at_0_K_eV": {"P": 0.0}, "in_equilibrium_with": ["elemental P"]}, "opposite_growth": {"chemical_potentials_from_elements_at_0_K_eV": {"P": -1.05}, "in_equilibrium_with": ["elemental Ga", "solid AlP from the Materials Project"], "adds_to_formation_energy_eV": 1.05}, "unpaired_electrons": {"+1": 0, "0": 1, "-1": 0}, "capture_of_a_carrier": {"charge_before": -1, "captures": "hole", "zero_phonon_line_eV": 1.29, "relaxation_energy_eV": 0.23, "mean_phonon_energy_meV": 36, "huang_rhys_factor": 6.3, "classical_barrier_to_nonradiative_capture_eV": 1.25, "emission_peak_if_radiative_eV": 1.06, "emission_width_at_300_K_eV": 0.27}}, "ground_state": {"method": "r²SCAN", "program": "our DFT code", "energy_above_hull_meV_per_atom": 2, "magnetic_order": "none"}, "notes_on_the_results": {"notes": ["Charges from +1 to −3 were calculated, in a supercell of 64 atoms whose images lie 10.9 Å apart. There, at one mean-value k-point, away from Γ, VASP relaxed 17 defect structures with PBEsol, and then, with r²SCAN, the best at each charge that the defect held. A relaxation stops, often at its first step in the second functional, once it is predicted to gain under 4 meV more in the first or 8 meV in the second, and that gain is counted. One that runs out of steps may have up to 50 meV left. The size correction (after Kumagai and Oba) uses a static permittivity of 11.2.", "Aligned by the mean electrostatic potential, HSE06's valence-band top lies 0.26 eV below r²SCAN's, and its conduction-band bottom 0.14 eV above r²SCAN's, whose gap is 1.87 eV with the supercell's settings. Unless it is said below, a deep level stays put while those edges move, so its depth changes by that edge's shift.", "At a charge of −1, it has 2 Ga at 2.22 to 2.43 Å, 1 P at 2.22 Å and 1 Al at 2.40 Å, and one P atom has moved 1.2 Å away from it. At a charge of 0, with one unpaired electron and 61% of the atoms' spin on two P, it has 1 P at 2.14 Å, 2 Ga at 2.26 to 2.51 Å and 1 Al at 2.45 Å, and one P atom has moved 1.2 Å away from it. At a charge of +1, it has 2 P at 2.20 Å and 1 Ga at 2.21 Å, and one Ga atom has moved 0.9 Å away from it.", "These energies put the crystal 2 meV per atom above its competing phases of other formulas, which is within the functional's error, so it is taken as level with them, which narrows the chemical potentials' range or fixes them.", "At a charge of −1 the defect can capture a hole from the valence-band top, which frees 1.29 eV. The atoms then move, by 1.6 amu^½ Å in mass-weighted distance, and give 0.23 eV to phonons, so the emission peaks at 1.06 eV. Of that relaxation, 0.03 eV is the correction for the cell's size, mostly for the ions' polarisation beyond it. The motion and its forces are only those within the cell. By the forces that set off that motion, the phonons' mean energy is 36 meV, and so the Huang–Rhys factor is 6.3. That makes the band 0.21 eV wide at half its height in the cold, and 0.27 eV at 300 K. The two states' parabolas cross 1.2 eV up, which is the classical barrier to capture without light. Any error in HSE06's gap passes into these energies. Stiff modes rule the phonons' mean energy, so the Huang–Rhys factor is a lower bound. In our tests in GaN, this method's emission peaks were 0.15 to 0.9 eV too low.", "With the Fermi level at the valence-band top, the formation energy is 11.59 eV at a charge of −3. By these runs that charge is never stable, and in a larger cell the defect may not keep it."]}, "run_times": {"this_property": ["Our DFT code, r²SCAN single point (16 atoms, 3×3×3 k-mesh): 6 s on 4 vCPUs (AMD EPYC).", "Our DFT code, HSE06 single point with band energies (16 atoms, 3×3×3 k-mesh, bands at 2 k-points): 29 s on 16 vCPUs (AMD EPYC).", "Our DFT code, r²SCAN single point with band energies (16 atoms, 4×4×4 k-mesh, bands at 4 k-points): 12 s on 4 vCPUs (AMD EPYC).", "Our DFT code, r²SCAN DFPT Γ-point phonons, permittivity and Born charges with their ground state (16 atoms, 4×4×4 k-mesh, 4×4×4 k-mesh for the density and further k-points of its own for the field's response): 49 s on 16 vCPUs (AMD EPYC).", "pydefect, finite-size charge corrections, 19 runs: 2 to 3 s each on 4 vCPUs, summing to 39 s.", "Its runs, timed or not, include those on the perfect crystal, and any on an element, but not those behind its hull of competing phases."]}}